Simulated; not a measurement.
{"formula": "YInO3", "space_group": "P6_3cm", "property": "the electronic and static permittivities, Born charges and optical vibrations at Γ", "method": {"name": "the dielectric response, starting from the crystal as relaxed in r²SCAN", "program": "our DFT code", "run_in": "r²SCAN", "as_run": ["Our DFT code calculated the response to a field and the vibrations at Γ by perturbation theory in r²SCAN, for the relaxed crystal."], "by_quantity": ["birefringence: r²SCAN, of the electrons alone, at long wavelengths; in size", "refractive index: r²SCAN, of the electrons alone, at long wavelengths"], "in_general": "Perturbation theory gives the electronic permittivity and, except in most magnets, the Born charges. Where it can't take the ground state's functional, another stands in. Harmonic vibrations give the ions' part. Against measurements, r²SCAN's electronic permittivity was typically 5% off (HSE06's 2%), at worst 31% high or 66% low, and the top frequency 3%. Across 120 crystals, r²SCAN's static permittivity was typically 4% off below 20, and 21% above. Our DFT code gives the electrons' response and force constants. A repeat uses VASP. Our own scripts take slopes where runs give only forces or Berry phases, impose symmetry and sum rules, find the modes, and apply Gonze and Lee's formulas."}, "notes": ["Our DFT code calculated the response to a field and the vibrations at Γ by perturbation theory in r²SCAN, for the relaxed crystal."], "structure": {"cell": {"a": 6.288, "c": 12.27}, "sites": [["Y", "2a", 0, 0, 0], ["Y", "4b", "1/3", "2/3", 0.0356], ["In", "6c", 0.3334, 0, 0.2702], ["O", "2a", 0, 0, 0.3022], ["O", "4b", "1/3", "2/3", 0.2422], ["O", "6c", 0.3059, 0, 0.0991], ["O", "6c", 0.3622, 0, 0.4397]], "relaxed_in": "r²SCAN", "starting_structure": "a measured one from the Crystallography Open Database"}, "values": {"electronic_permittivity": 4.05, "static_permittivity": 12.6, "refractive_index": 2.013, "birefringence": 0.028, "lowest_optical_vibration_at_Γ_in_cm⁻¹": 76, "highest_vibration_at_Γ_without_the_longitudinal_shift_in_cm⁻¹": 640, "highest_vibration_at_Γ_with_the_longitudinal_shift_in_cm⁻¹": 650}, "notes_on_the_results": {"notes": ["Electronic permittivity ε∞, with the ions held: 4.01 in the plane of a and b and 4.13 along c, with a mean of 4.05. Well below the gap and above the vibrations, the mean gives a refractive index of 2.013, and the birefringence is 0.028, with the higher index for a field along c.", "Born charges in e, as means over directions, with their range over an element's sites: Y +3.74 to +3.75, In +3.09, O −2.35 to −2.16.", "Static permittivity, with the ions free and the cell held: 12.7 in the plane of a and b and 12.5 along c, with a mean of 12.6. Of the 8.59 that the ions add to the mean, 4.88 comes from the vibration at 286 cm⁻¹ (kinetic energy 81% O and 16% Y), 0.79 from that at 329 cm⁻¹ (58% O and 36% In) and 0.78 from that at 214 cm⁻¹ (70% O and 25% Y). The lowest vibration that adds 0.1 or more is at 157 cm⁻¹ (95% Y), and adds 0.21. The polar vibrations' mean frequency, weighted by what each adds and taken over inverse squares, is 282 cm⁻¹.", "Optical vibrations at Γ, without the longitudinal shift, run from 76 to 640 cm⁻¹, and number 87. The lowest one's kinetic energy is 64% In, 24% Y and 12% O, and the highest one's 90% O. With the field that a long polar wave brings, the highest frequency in any direction is 650 cm⁻¹, and that vibration's kinetic energy is 86% O."]}, "run_times": {"this_calculation": ["Our DFT code, r²SCAN DFPT Γ-point phonons, permittivity and Born charges with their ground state (30 atoms, 75 k-points, further k-points of its own for the field's response): 14 min on 4 vCPUs (Intel Xeon Platinum 8375C)."]}}